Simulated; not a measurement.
{"step": "W(C2H5)F3* → W(C2H5)F2* + F*", "face": "W(110)", "about": "Part of a network of reactions for the thermal atomic layer deposition of W on itself. The slab was cut from the crystal at rev-vdW-DF2's lattice (a = 3.172 Å), and is 6.7 Å thick, with its lowest 50% of atoms held. In rev-vdW-DF2's tests of this slab with Cl, CO and an adatom, a finer k-mesh than the energies' moved an energy of adsorption by up to 0.04 eV (2.1%), a wider cell (where the site was the same) by 0.010 eV (0.5%), and more held layers by 0.02 eV (0.8%), where the percentages are of those energies' mean size.", "method": "Plane-wave PAW DFT in our DFT code. rev-vdW-DF2 made the structures and vibrations, from starts that learned potentials proposed, and r²SCAN+rVV10, optB88-vdW and RPBE are single points on those structures. optB88-vdW is close kin to rev-vdW-DF2, so their agreement shows little, and RPBE has no dispersion, so it binds large fragments too weakly. A star marks what is adsorbed. Each fragment is alone in its cell on a clean face, where a film that grows is crowded and rough. Energies are electronic, with no zero-point energy unless they say so. The slab is W64, with its lowest 32 atoms held, in a cell of 1.14 nm² by 25 Å, with a dipole correction. Its k-mesh is 3×3 for structures and 3×3 for energies, which are extrapolated from a Gaussian smearing of 0.2 eV. Each energy had a search for lower electronic states. rev-vdW-DF2's also tested for a magnet, and the other methods have spin only where it found one. Wavenumbers are with the slab held still, so by the reduced mass the stretch of a bond to one of its atoms is too low, by up to about half where that atom is much the lighter. Reactants and products are each at their lowest found, and apart, from runs that aren't among those timed here. Atoms count as bonded within 1.22 times the sum of their covalent radii plus 0.1 Å, and hollows of different stacking aren't told apart.", "search": "The learned potential PET-MAD began 18 scans and 40 guesses with the bonds half made, and refined the lowest, which it also tried at 24 other places. Another learned potential climbed from 32 copies of the lowest tops. DFT tried 4 of the lowest paths, and a lower one may exist. Moves between sites and conformers are taken to be faster than the step. One calculator jumped between all these structures, which is the likely cause of any warning on its trajectory's energy.", "known_errors": ["Against 15 barriers of small molecules on Ru, Rh, Ir and NiAl, derived from measurements (three are those of functionals that match molecular beams, one of them RPBE), the mean absolute error was 0.41 eV (46% of the mean size) in rev-vdW-DF2, 0.50 (55%) in r²SCAN+rVV10, 0.35 (39%) in optB88-vdW and 0.16 (18%) in RPBE. On average rev-vdW-DF2 put the 7 from the gas 0.56 eV (77%) too low, the 5 splittings on the surface 0.29 eV (31%) too low and the 3 recombinations 0.28 eV (22%) too high. In rev-vdW-DF2, 29 differences between them of over 0.2 eV (0.87 on average) were 58% off, and 86% had the right sign. So rev-vdW-DF2 missed our pass mark (0.2 eV and 25%, with differences under 50% off and 85% right in sign). RPBE met it. Trends between faces are barely tested. No measured case had a halogen, a precursor or a large ligand, or was on Mo or a silicide.", "In all 26 whole reactions that were checked against tabulated enthalpies (of metal halides, carbonyls and RuO₄), all four methods put the way from the gaseous precursor to the film too far uphill, by a mean 1.6 to 1.9 eV a molecule (47% to 57% of the mean size). Their spread doesn't show this error, and how it's shared among the steps is unknown.", "A random 162 steps were searched again on PET-MAD alone, about three times as hard and from another seed. In rev-vdW-DF2 its top was over 0.1 eV lower (about 14% of a typical barrier) in 24, and that much higher in 11. Only 10 of the lower ones were converged saddles that lead to the products, and those were at most 0.5 eV lower.", "As a test of the program alone, VASP made r²SCAN+rVV10 single points on the same structures for 1099 steps of smaller fragments without spin. Its barriers differed from our DFT code's by a mean 0.004 eV (0.6% of their mean size), and by at most 0.03."], "outcome": "The top is a saddle that was converged on DFT's forces, with a negative curvature along its mode. DFT relaxations from its two sides gave the structures before and after it. Those could stop at 0.05 eV/Å, so either may be a shelf and no true minimum.", "top_above_the_reactants_eV": {"rev-vdW-DF2": 0.72, "r²SCAN+rVV10": 0.8, "optB88-vdW": 0.72, "RPBE": 0.73, "range": "0.08 eV, 11% of their mean size (0.08 eV without RPBE)"}, "reaction_energy_eV": {"rev-vdW-DF2": -0.16, "r²SCAN+rVV10": -0.15, "optB88-vdW": -0.15, "RPBE": -0.2, "range": "0.05 eV, 30% of their mean size (0.01 eV without RPBE)", "signs": "agree"}, "rates": {"about": "By transition-state theory, at kT/h over the highest in free energy of the top and the two sides, with no tunnelling, diffusion or count of equivalent paths. Where two fragments meet, a constant is per site, and is to be multiplied by both coverages. The adsorbate's atoms vibrate harmonically on a rigid slab, with imaginary modes and those under 50 cm⁻¹ raised to that, which understates the entropy of what is loosely bound.", "°C": [200, 300, 400], "forward": {"rev-vdW-DF2_zero_point_change_to_the_top_eV": -0.03, "rev-vdW-DF2_prefactor_over_the_top_at_300_°C_per_s": "1.0e+13", "log10_rate_constant_per_s": {"rev-vdW-DF2": [5.6, 6.9, 7.9], "r²SCAN+rVV10": [4.8, 6.3, 7.3], "optB88-vdW": [5.6, 6.9, 7.9], "RPBE": [5.5, 6.8, 7.8], "range": [0.8, 0.6, 0.6], "range_without_RPBE": [0.8, 0.6, 0.6]}}, "backward": {"rev-vdW-DF2_zero_point_change_to_the_top_eV": -0.01, "rev-vdW-DF2_prefactor_over_the_top_at_300_°C_per_s": "3.7e+12", "log10_rate_constant_per_s": {"rev-vdW-DF2": [3.3, 4.9, 6.1], "r²SCAN+rVV10": [2.6, 4.4, 5.6], "optB88-vdW": [3.5, 5.1, 6.2], "RPBE": [2.8, 4.5, 5.7], "range": [0.9, 0.7, 0.6], "range_without_RPBE": [0.9, 0.7, 0.6]}}}, "in_rev-vdW-DF2": {"apart": {"W(C2H5)F3*": "W to 4 W; C to 1 W; H to 1 W; F to 1 W (×2)", "W(C2H5)F2*": "W to 4 W; C to 1 W; H to 1 W; F to 1 W", "F*": "F to 2 W"}, "along_the_path": {"before": {"eV_against_the_top_on_the_structures_mesh": -0.7, "parting_W1–F9_Å": 2.02, "bonded": "W to 4 W; C to 1 W; H to 1 W; F to 1 W (×2)"}, "top": {"eV_against_the_top_on_the_structures_mesh": 0.0, "parting_W1–F9_Å": 2.53, "bonded": "W to 4 W; C to 1 W; H to 1 W; F to 2 W; F to 1 W"}, "after": {"eV_against_the_top_on_the_structures_mesh": -0.82, "parting_W1–F9_Å": 4.21, "bonded": "W to 4 W; C to 1 W; H to 1 W; F to 2 W; F to 1 W"}}, "at_the_top": {"bonds_to_the_slab_Å": {"W1–W(s)": [2.52, 2.75, 2.9, 2.94], "C2–W(s)": [2.42], "H4–W(s)": [1.95], "F9–W(s)": [2.13, 2.48], "F11–W(s)": [2.15]}, "own_bonds_Å": {"W1–C2": 2.19, "C2–H4": 1.19, "C2–C5": 1.53, "W1–F9": 2.53, "W1–F10": 1.9, "W1–F11": 2.07}, "bader_charge_e": -1.22, "bader_charges_e": {"W1": 1.26, "C2": -0.45, "C5": 0.04, "F9": -0.72, "F10": -0.62, "F11": -0.69}, "work_function_eV": {"clean": 5.02, "with_it": 4.98}, "d_band_centre_of_the_bonded_atoms_when_clean_eV": 0.0, "largest_move_of_a_slab_atom_Å": 0.21, "wavenumbers_cm-1": "240i 63 68 74 90 123 144 153 163 208 232 273 283 328 373 423 451 584 591 885 976 1003 1114 1204 1352 1422 1429 1499 2038 2863 2925 2983 3025", "structure_Å": "W1 0.00 0.00 2.04; C2 1.57 -1.42 2.61; H3 0.94 -2.14 3.17; H4 2.12 -2.22 1.93; C5 2.69 -0.89 3.52; H6 2.28 -0.49 4.45; H7 3.40 -1.70 3.77; H8 3.26 -0.09 3.03; F9 -2.02 -1.51 1.85; F10 0.66 1.08 3.46; F11 -1.79 1.03 2.23; W(s) -1.86 1.16 0.09; W(s) -0.98 -1.55 -0.01; W(s) 0.90 1.17 0.01; W(s) 1.70 -1.44 0.19; W(s) -3.73 -1.45 0.05"}}, "run_times": ["a search for a fragment's poses with the learned potential PET-MAD (75 atoms): 362 s on 16 vCPUs (AMD EPYC).", "a search for a step's saddles with the learned potential PET-MAD (75 atoms): 1,016 s on 16 vCPUs (Intel Xeon).", "rev-vdW-DF2 search for a saddle and its ends in our DFT code, with the learned potential PET-MAD choosing the steps, 2 runs (75 atoms): 1,509 to 3,199 s each on 16 vCPUs (Intel Xeon).", "rev-vdW-DF2 relaxation of a slab in our DFT code (64 atoms): 78 s on 16 vCPUs (Intel Xeon).", "rev-vdW-DF2 single point on a slab in our DFT code, with a search for lower electronic states, 3 runs (64 to 75 atoms): 122 to 1,170 s each on 16 vCPUs (AMD EPYC, Intel Xeon).", "r²SCAN+rVV10 single point on a slab in our DFT code, with a search for lower electronic states, 2 runs (64 to 75 atoms): 151 to 563 s each on 16 vCPUs (AMD EPYC, Intel Xeon).", "optB88-vdW single point on a slab in our DFT code, with a search for lower electronic states, 2 runs (64 to 75 atoms): 45 to 138 s each on 16 vCPUs (AMD EPYC).", "RPBE single point on a slab in our DFT code, with a search for lower electronic states, 2 runs (64 to 75 atoms): 29 to 54 s each on 16 vCPUs (AMD EPYC).", "searches for saddles and their ends with a learned potential, and not DFT (75 atoms): 32 s on one shared H100.", "rev-vdW-DF2 force constants of an adsorbate by finite differences in our DFT code, 2 runs (75 atoms): 866 to 2,403 s each on 16 vCPUs (Intel Xeon)."]}